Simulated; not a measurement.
{"formula": "LiCl", "space_group": "Fm-3m", "property": "the electronic and static permittivities, Born charges and optical vibrations at Γ", "method": {"name": "the dielectric response, starting from the crystal as relaxed in PBE", "program": "our DFT code", "run_in": "PBE", "as_run": ["Our DFT code calculated the response to a field and the vibrations at Γ by perturbation theory in PBE, for the relaxed crystal."], "by_quantity": ["birefringence: PBE, of the electrons alone, at long wavelengths; in size", "refractive index: PBE, of the electrons alone, at long wavelengths"], "in_general": "Perturbation theory gives the electronic permittivity and, except in most magnets, the Born charges. Where it can't take the ground state's functional, another stands in. Harmonic vibrations give the ions' part. Against measurements, r²SCAN's electronic permittivity was typically 5% off (HSE06's 2%), at worst 31% high or 66% low, and the top frequency 3%. Across 120 crystals, r²SCAN's static permittivity was typically 4% off below 20, and 21% above. Our DFT code gives the electrons' response and force constants. A repeat uses VASP. Our own scripts take slopes where runs give only forces or Berry phases, impose symmetry and sum rules, find the modes, and apply Gonze and Lee's formulas."}, "notes": ["Our DFT code calculated the response to a field and the vibrations at Γ by perturbation theory in PBE, for the relaxed crystal."], "structure": {"cell": {"a": 5.15}, "sites": [["Li", "4a", 0, 0, 0], ["Cl", "4b", 0.5, 0.5, 0.5]], "relaxed_in": "PBE", "starting_structure": "a measured one from the Crystallography Open Database"}, "values": {"electronic_permittivity": 2.94, "static_permittivity": 15.5, "refractive_index": 1.716, "birefringence": 0, "lowest_optical_vibration_at_Γ_in_cm⁻¹": 167, "highest_vibration_at_Γ_without_the_longitudinal_shift_in_cm⁻¹": 167, "highest_vibration_at_Γ_with_the_longitudinal_shift_in_cm⁻¹": 383}, "notes_on_the_results": {"notes": ["Electronic permittivity ε∞, with the ions held: 2.94. Well below the gap and above the vibrations, the mean gives a refractive index of 1.716.", "Born charges in e, as means over directions: Li +1.19, Cl −1.19.", "Static permittivity, with the ions free and the cell held: 15.5. The ions' part comes from the vibration at 167 cm⁻¹, whose kinetic energy is 84% Li and 16% Cl.", "Optical vibrations at Γ, without the longitudinal shift, in cm⁻¹: 167* (×3). Those marked * are infrared-active. With the field that a long polar wave brings, the highest frequency in any direction is 383 cm⁻¹."]}, "run_times": {"this_calculation": ["Our DFT code, PBE DFPT Γ-point phonons, permittivity and Born charges with their ground state (2 atoms, 7×7×7 k-mesh): 3 s on 4 vCPUs (Intel Xeon)."]}}